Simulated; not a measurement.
{"formula": "CrFe4Ga", "space_group": "Imma", "property": "Bader charges", "method": {"name": "r²SCAN, with Bader's analysis of the density", "program": "our DFT code", "known_error": "In our tests on over 100 crystals, our DFT code's and VASP's mean charges of an element differed by 0.01 e in the median, and by about 0.3 e at most, in perchlorates, where our DFT code's match a calculation with all the electrons."}, "notes": ["Sites are numbered by element in the order of the structure's list, and are given only where an element's atoms differ by 0.05 e or more.", "A Bader charge is not an oxidation state: in a salt it's usually smaller, and in an alloy it also counts how the atoms share the space.", "Our own script averages the atoms' charges, and gives any maximum of the density on a bond between two like atoms of a non-metal or metalloid to those atoms.", "Electrons between the atoms, as in an electride, count as an atom's unless the density has a maximum there.", "The remaining notes are on the crystal's structure and ground state.", "r²SCAN puts the magnetic metals Cr, Fe and Co too low in energy beside many of their compounds, so one that has been made can seem unstable, most of all where that element is among its competing phases.", "r²SCAN can give a metal moments that are too large, or that the real one lacks, and can choose the wrong order."], "structure": {"cell": {"a": 4.178, "b": 8.493, "c": 8.322}, "sites": [["Cr", "4e", 0, 0.25, 0.1286], ["Fe", "8h", 0, 0.0793, 0.8776], ["Fe", "8h", 0, 0.0739, 0.3714], ["Ga", "4e", 0, 0.25, 0.6174]], "relaxed_in": "r²SCAN", "starting_structure": "a calculated one from the Alexandria database"}, "values": {"mean_charges_e": {"Cr": 0.49, "Fe": -0.09, "Ga": -0.12}, "charges_of_unlike_sites_e": {"Fe1": -0.05, "Fe2": -0.13}, "mean_basin_volumes_Å3": {"Cr": 11.4, "Fe": 12.2, "Ga": 13.6}}, "ground_state": {"method": "r²SCAN", "program": "our DFT code", "energy_above_hull_meV_per_atom": 131, "magnetic_order": "ferrimagnetic"}, "run_times": {"this_property": ["Our DFT code, r²SCAN single point with Bader charges (12 atoms, 576 k-points, spin-polarised): 53 s on 16 vCPUs (AMD EPYC)."]}}